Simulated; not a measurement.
{"series": "The ions of MCp2H, in the gas", "what_changes": "the central atom, M", "about": "These values are gathered from the members' own records, and the series may have further members that aren't given here. A pair of members is compared in the methods that have both. The methods disagree on it if two put it in opposite orders, each by more than any stated margin, and it's otherwise too close to tell if one is within that margin. Signs are counted likewise. A percentage is null where the mean size is within the margin. Agreement between methods doesn't show that they're right.", "quantities": [{"quantity": "the vertical ionisation energy, in eV", "methods_and_checks": ["Single points in PySCF, in a triple-zeta basis with diffuse functions (quadruple zeta for CCSD(T)), on ωB97X-D3(BJ) structures, with a shared spin–orbit shift and, unless the value is vertical, zero-point energy. A member may never have been made. The check that follows covers only the members that are marked as within it. On 24 measured vertical ionisation energies of transition metals' compounds (d⁰ and d¹⁰ halides and oxides, metallocenes and two carbonyls), ωB97M-V is off by a mean of 0.22 eV (2.3%), which passes the limit of 5% that was set beforehand, as do its trends."], "members": [{"member": "ScCp2H", "ωB97M-V": 8.59, "PBE0-D3(BJ)": 8.32, "r²SCAN-D4": 8.24, "B2GP-PLYP-D3(BJ)": 8.38}, {"member": "YCp2H", "ωB97M-V": 8.48, "PBE0-D3(BJ)": 8.13, "r²SCAN-D4": 7.97, "B2GP-PLYP-D3(BJ)": 8.23}, {"member": "LaCp2H", "ωB97M-V": 8.02, "PBE0-D3(BJ)": 7.62, "r²SCAN-D4": 7.44, "B2GP-PLYP-D3(BJ)": 7.76}, {"member": "HfCp2H", "ωB97M-V": 5.7, "PBE0-D3(BJ)": 5.75, "r²SCAN-D4": 5.87, "B2GP-PLYP-D3(BJ)": 5.69}, {"member": "MoCp2H", "ωB97M-V": 6.17, "PBE0-D3(BJ)": 6.12, "r²SCAN-D4": 6.15, "B2GP-PLYP-D3(BJ)": 6.22}, {"member": "WCp2H", "ωB97M-V": 5.99, "PBE0-D3(BJ)": 6.01, "r²SCAN-D4": 6.06, "B2GP-PLYP-D3(BJ)": 6.12}], "agreement": {"margin": 0.05, "all methods": {"on_each_member's_sign": {"agree": 6, "disagree": 0}, "on_each_pair's_order": {"agree": 15, "disagree": 0}}, "PBE0-D3(BJ) against ωB97M-V": {"on_each_member's_sign": {"agree": 6, "disagree": 0}, "on_each_pair's_order": {"agree": 15, "disagree": 0}, "mean_difference": -0.167, "mean_absolute_difference_as_percent_of_the_mean_size": 2.7, "mean_absolute_difference_in_changes_between_members_as_percent_of_their_mean_size": 15.1}, "r²SCAN-D4 against ωB97M-V": {"on_each_member's_sign": {"agree": 6, "disagree": 0}, "on_each_pair's_order": {"agree": 15, "disagree": 0}, "mean_difference": -0.203, "mean_absolute_difference_as_percent_of_the_mean_size": 4.0, "mean_absolute_difference_in_changes_between_members_as_percent_of_their_mean_size": 24.5}, "B2GP-PLYP-D3(BJ) against ωB97M-V": {"on_each_member's_sign": {"agree": 6, "disagree": 0}, "on_each_pair's_order": {"agree": 15, "disagree": 0}, "mean_difference": -0.0917, "mean_absolute_difference_as_percent_of_the_mean_size": 2.1, "mean_absolute_difference_in_changes_between_members_as_percent_of_their_mean_size": 12.8}}}, {"quantity": "the adiabatic ionisation energy, in eV", "methods_and_checks": ["Single points in PySCF, in a triple-zeta basis with diffuse functions (quadruple zeta for CCSD(T)), on ωB97X-D3(BJ) structures, with a shared spin–orbit shift and, unless the value is vertical, zero-point energy. A member may never have been made. Each ion has the lowest form that any start reached. Other isomers weren't searched for, and may lie lower. The check that follows covers only the members that are marked as within it. On 23 measured adiabatic ionisation energies of transition metals' compounds (small oxides, carbonyls, Cp compounds and three monofluorides), ωB97M-V is off by a mean of 0.22 eV (2.9%), which passes the limit of 5% that was set beforehand, as do its trends."], "members": [{"member": "ScCp2H", "note": "ScCp2H⁺ has 1 new C–H contact at a bonding distance (1.14 Å). So this value isn't comparable with an intact ion's.", "ωB97M-V": 7.0, "PBE0-D3(BJ)": 6.76, "r²SCAN-D4": 6.76, "B2GP-PLYP-D3(BJ)": 7.02}, {"member": "YCp2H", "note": "YCp2H⁺ has 1 new C–H contact at a bonding distance (1.13 Å). So this value isn't comparable with an intact ion's.", "ωB97M-V": 7.07, "PBE0-D3(BJ)": 6.78, "r²SCAN-D4": 6.8, "B2GP-PLYP-D3(BJ)": 7.04}, {"member": "LaCp2H", "note": "LaCp2H⁺ has 1 new C–H contact at a bonding distance (1.13 Å). So this value isn't comparable with an intact ion's.", "ωB97M-V": 6.58, "PBE0-D3(BJ)": 6.32, "r²SCAN-D4": 6.34, "B2GP-PLYP-D3(BJ)": 6.52}, {"member": "HfCp2H", "ωB97M-V": 5.65, "PBE0-D3(BJ)": 5.67, "r²SCAN-D4": 5.78, "B2GP-PLYP-D3(BJ)": 5.64}, {"member": "MoCp2H", "ωB97M-V": 6.02, "PBE0-D3(BJ)": 5.99, "r²SCAN-D4": 6.0, "B2GP-PLYP-D3(BJ)": 6.08}, {"member": "WCp2H", "ωB97M-V": 5.86, "PBE0-D3(BJ)": 5.89, "r²SCAN-D4": 5.94, "B2GP-PLYP-D3(BJ)": 5.98}], "agreement": {"margin": 0.05, "all methods": {"on_each_member's_sign": {"agree": 6, "disagree": 0}, "on_each_pair's_order": {"agree": 14, "disagree": 0, "too_close_to_tell": 1}}, "PBE0-D3(BJ) against ωB97M-V": {"on_each_member's_sign": {"agree": 6, "disagree": 0}, "on_each_pair's_order": {"agree": 14, "disagree": 0, "too_close_to_tell": 1}, "mean_difference": -0.128, "mean_absolute_difference_as_percent_of_the_mean_size": 2.3, "mean_absolute_difference_in_changes_between_members_as_percent_of_their_mean_size": 23.9}, "r²SCAN-D4 against ωB97M-V": {"on_each_member's_sign": {"agree": 6, "disagree": 0}, "on_each_pair's_order": {"agree": 14, "disagree": 0, "too_close_to_tell": 1}, "mean_difference": -0.0933, "mean_absolute_difference_as_percent_of_the_mean_size": 2.6, "mean_absolute_difference_in_changes_between_members_as_percent_of_their_mean_size": 28.7}, "B2GP-PLYP-D3(BJ) against ωB97M-V": {"on_each_member's_sign": {"agree": 6, "disagree": 0}, "on_each_pair's_order": {"agree": 14, "disagree": 0, "too_close_to_tell": 1}, "mean_difference": 0.0167, "mean_absolute_difference_as_percent_of_the_mean_size": 0.8, "mean_absolute_difference_in_changes_between_members_as_percent_of_their_mean_size": 10.8}}}, {"quantity": "the adiabatic electron affinity, in eV", "methods_and_checks": ["Single points in PySCF, in a triple-zeta basis with diffuse functions (quadruple zeta for CCSD(T)), on ωB97X-D3(BJ) structures, with a shared spin–orbit shift and, unless the value is vertical, zero-point energy. A member may never have been made. Each ion has the lowest form that any start reached. Other isomers weren't searched for, and may lie lower. The check that follows covers only the members that are marked as within it. On 36 measured adiabatic electron affinities of transition metals' compounds (mostly oxides and carbonyls, with only two halides), ωB97M-V is off by a mean of 0.20 eV (9.8%), which passes the limit of 12% that was set beforehand, as do its trends."], "members": [{"member": "ScCp2H", "ωB97M-V": 0.3, "PBE0-D3(BJ)": 0.31, "r²SCAN-D4": 0.42, "B2GP-PLYP-D3(BJ)": 0.18}, {"member": "YCp2H", "ωB97M-V": 0.15, "PBE0-D3(BJ)": 0.34, "r²SCAN-D4": 0.44, "B2GP-PLYP-D3(BJ)": 0.25}, {"member": "LaCp2H", "ωB97M-V": 0.39, "PBE0-D3(BJ)": 0.54, "r²SCAN-D4": 0.61, "B2GP-PLYP-D3(BJ)": 0.49}, {"member": "HfCp2H", "note": "The methods disagree on the spin of HfCp2H⁻: the singlet is lower in B2GP-PLYP-D3(BJ), by up to 0.05 eV. The relaxed HfCp2H⁻ is taken as the triplet in every method. HfCp2H⁻ holds its electron so weakly that more diffuse functions might bind it markedly more.", "ωB97M-V": 0.1, "PBE0-D3(BJ)": 0.25, "r²SCAN-D4": 0.32, "B2GP-PLYP-D3(BJ)": 0.15}, {"member": "MoCp2H", "ωB97M-V": 0.58, "PBE0-D3(BJ)": 0.57, "r²SCAN-D4": 0.61, "B2GP-PLYP-D3(BJ)": 0.81}, {"member": "WCp2H", "ωB97M-V": 0.5, "PBE0-D3(BJ)": 0.54, "r²SCAN-D4": 0.58, "B2GP-PLYP-D3(BJ)": 0.76}], "agreement": {"margin": 0.05, "all methods": {"on_each_member's_sign": {"agree": 6, "disagree": 0}, "on_each_pair's_order": {"agree": 9, "disagree": 1, "too_close_to_tell": 5}}, "PBE0-D3(BJ) against ωB97M-V": {"on_each_member's_sign": {"agree": 6, "disagree": 0}, "on_each_pair's_order": {"agree": 10, "disagree": 0, "too_close_to_tell": 5}, "mean_difference": 0.0883, "mean_absolute_difference_as_percent_of_the_mean_size": 27.2, "mean_absolute_difference_in_changes_between_members_as_percent_of_their_mean_size": 43.2}, "r²SCAN-D4 against ωB97M-V": {"on_each_member's_sign": {"agree": 6, "disagree": 0}, "on_each_pair's_order": {"agree": 10, "disagree": 0, "too_close_to_tell": 5}, "mean_difference": 0.16, "mean_absolute_difference_as_percent_of_the_mean_size": 47.5, "mean_absolute_difference_in_changes_between_members_as_percent_of_their_mean_size": 51.4}, "B2GP-PLYP-D3(BJ) against ωB97M-V": {"on_each_member's_sign": {"agree": 6, "disagree": 0}, "on_each_pair's_order": {"agree": 11, "disagree": 1, "too_close_to_tell": 3}, "mean_difference": 0.103, "mean_absolute_difference_as_percent_of_the_mean_size": 42.6, "mean_absolute_difference_in_changes_between_members_as_percent_of_their_mean_size": 68.9}}}, {"quantity": "the peak of the total cross section for ionisation by electrons, in Å²", "methods_and_checks": ["The binary-encounter-Bethe (BEB) model, on PySCF's Hartree–Fock orbitals with its threshold moved to DFT's ionisation energy, or on G₀W₀'s levels from ωB97X-D3(BJ). Both have core potentials beyond Ne. On 1 measured peak cross section of a transition metal's compound, BEB on Hartree–Fock's levels is off by 0.30 Å² (2.0%), but that is too few to judge."], "members": [{"member": "ScCp2H", "BEB on Hartree–Fock's levels": 25.6, "BEB on G₀W₀'s levels": 28.5}, {"member": "YCp2H", "BEB on Hartree–Fock's levels": 26.2, "BEB on G₀W₀'s levels": 29.4}, {"member": "LaCp2H", "BEB on Hartree–Fock's levels": 27.7, "BEB on G₀W₀'s levels": 31.3}, {"member": "HfCp2H", "BEB on Hartree–Fock's levels": 26.9, "BEB on G₀W₀'s levels": 30.4}, {"member": "MoCp2H", "BEB on Hartree–Fock's levels": 27.7, "BEB on G₀W₀'s levels": 32.4}, {"member": "WCp2H", "BEB on Hartree–Fock's levels": 28.1, "BEB on G₀W₀'s levels": 32.8}], "agreement": {"BEB on G₀W₀'s levels against BEB on Hartree–Fock's levels": {"on_each_member's_sign": {"agree": 6, "disagree": 0}, "on_each_pair's_order": {"agree": 14, "disagree": 0, "too_close_to_tell": 1}, "mean_difference": 3.77, "mean_absolute_difference_as_percent_of_the_mean_size": 13.9, "mean_absolute_difference_in_changes_between_members_as_percent_of_their_mean_size": 76.4}}}, {"quantity": "the mean static electronic polarisability, in Å³", "methods_and_checks": ["ωB97M-V without its VV10 term, in PySCF, with all electrons in x2c-TZVPPall and diffuse functions. The polarisability is the electronic part alone, from the dipole in small static fields. The check that follows covers only the members that are marked as within it. On 16 measured polarisabilities (of hydrides, halides, three metallocenes and OsO4), ωB97M-V is off by a mean of 0.31 Å³ (3.6%), which passes the limit of 6% that was set beforehand, as do its trends."], "members": [{"member": "ScCp2H", "ωB97M-V": 20.3}, {"member": "YCp2H", "ωB97M-V": 21.3}, {"member": "LaCp2H", "ωB97M-V": 22.9}, {"member": "HfCp2H", "ωB97M-V": 21.5}, {"member": "MoCp2H", "ωB97M-V": 20.8}, {"member": "WCp2H", "ωB97M-V": 21.0}]}]}